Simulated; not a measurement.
{"formula": "KGaSnSe4", "space_group": "I222", "property": "relaxed structure and ground state", "method": {"name": "PBE+D3", "program": "dft", "in_general": "The crystal is relaxed with density functional theory in a plane-wave PAW code, using PBE+D3, with spin. That is PBE, a GGA functional, with the D3(BJ) correction for dispersion forces. DFT starts from a learned potential's guess (PET-MAD or PET-OMat) where that lies near the starting structure, and from the starting structure too where the guess goes far. A few collinear magnetic orders are tried wherever a moment survives, and the relaxation keeps the starting symmetry unless such an order lowers it. All this is at 0 K, for perfectly ordered crystals, without zero-point energy, spin–orbit coupling or a Hubbard U.", "caveats": ["The real crystal is tetragonal, of the TlSe type, with Ga and Sn mixed on one site and half its K sites empty. This is an ordered model of it, in I222."]}, "structure": {"cell": {"a": 6.436, "b": 8.095, "c": 8.093}, "sites": [["K", "2a", 0, 0, 0], ["Ga", "2c", 0, 0, 0.5], ["Sn", "2d", 0, 0.5, 0], ["Se", "8k", 0.2366, 0.1704, 0.6645]], "relaxed_in": "PBE+D3", "starting_structure": "a guess, made by ordering the partly filled sites of an entry of the Crystallography Open Database", "before_relaxation": {"space_group": "I222", "cell": {"a": 6.403, "b": 8.186, "c": 8.186}, "sites": [["K", "2a", 0, 0, 0], ["Ga", "2c", 0, 0, 0.5], ["Sn", "2d", 0, 0.5, 0], ["Se", "8k", 0.235, 0.1625, 0.6625]]}}, "values": {"volume_Å3_per_atom": 30.12, "density_g_per_cm3": 4.28, "formation_energy_eV_per_atom": -0.682, "band_gap_eV": 1.52, "least_direct_gap_eV": 1.52, "magnetic_order": "none"}, "notes_on_the_results": {"notes": ["Relaxed KGaSnSe₄: space group I222, 7 atoms in the primitive cell, 30.12 Å³ per atom, 4.28 g/cm³", "Neighbours: K has 8 Se (4 at 3.41 and 4 at 3.43 Å). Ga has 4 Se at 2.45 Å [GaSe₄ tetrahedron, angles 103 to 114°]. Sn has 4 Se at 2.56 Å [SnSe₄ tetrahedron, angles 97 to 117°]. Se has 1 Ga at 2.45 Å, 1 Sn at 2.56 Å (Ga–Se–Sn 80°) and 2 K at 3.41 and 3.43 Å. The shortest Ga–Sn distance is 3.22 Å.", "Formation energy: −0.682 eV per atom, from bcc K (space group Im-3m), α-Ga (space group Cmce), white Sn (space group I4_1/amd; PBE+D3 puts this form 49 meV per atom lower than grey Sn) and trigonal Se (space group P3_121).", "Magnetism: no moments survive from a start with parallel spins.", "Band gap (PBE+D3): 1.52 eV, direct, at the zone-boundary point k = (0, 1, 0). Here k is in the reciprocal axes of the conventional cell."]}, "run_times": {"this_calculation": ["The learned potential PET-MAD, first guess at the structure, which DFT may not use (7 atoms): 12 s on 4 vCPUs (AMD EPYC).", "PBE+D3 single point, 2 runs (7 atoms): 9 s (192 k-points) and 11 s (45 k-points, spin-polarised) on 4 vCPUs (AMD EPYC).", "PBE+D3 relaxation (7 atoms, 45 k-points, 6 steps): 9 s on 4 vCPUs (AMD EPYC).", "PBE+D3 single point with band energies, 2 runs (7 atoms, 45 k-points): 7 s (bands at 24 k-points) and 12 s (bands at 51 k-points) on 4 vCPUs (AMD EPYC).", "s-dftd3, D3 dispersion energies at several volumes (7 atoms): 1 s on 4 vCPUs (AMD EPYC).", "Together these used 4.1 vCPU-minutes."]}}